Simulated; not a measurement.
{"formula": "BaCaZr2O6", "space_group": "Imm2", "property": "piezoelectric response", "method": {"name": "r²SCAN, from the Berry phases and stresses of strained cells, the Born charges and the vibrations at Γ, at 0 K", "program": "dft", "known_error": "In our tests of r²SCAN on three crystals like wurtzite, d₃₃ was 2 to 20% from the measured one, and a soft crystal's coefficients, or those whose electrons' and atoms' parts largely cancel, can be much further off."}, "notes": ["The remaining notes are on the crystal's structure and ground state.", "The gap in r²SCAN is typically 20 to 30% too narrow, by our tests."], "caution": "Some of these results are doubtful; see the notes after them.", "values": {"largest_longitudinal_e_C_per_m2": null, "largest_longitudinal_d_pC_per_N": null, "largest_shear_d_pC_per_N": null, "size_of_hydrostatic_d_pC_per_N": null, "largest_longitudinal_g_mV_m_per_N": null, "largest_thickness_coupling_k2_percent": null, "largest_shear_thickness_coupling_k2_percent": null, "largest_clamped_film_e31f_C_per_m2": null, "largest_harvesting_figure_GPa": null, "e_C_per_m2": null, "d_pC_per_N": null}, "structure": {"cell": {"a": 5.873, "b": 8.176, "c": 5.823}, "sites": [["Ba", "2a", 0, 0, 0], ["Ca", "2b", 0, 0.5, 0.0279], ["Zr", "4d", 0, 0.2506, 0.5037], ["O", "2a", 0, 0, 0.4438], ["O", "2b", 0, 0.5, 0.6095], ["O", "8e", 0.2332, 0.2955, 0.2328]], "relaxed_in": "r²SCAN", "starting_structure": "a calculated one from the Materials Project"}, "ground_state": {"method": "r²SCAN", "program": "dft", "energy_above_hull_meV_per_atom": 44, "magnetic_order": "none"}, "notes_on_the_results": {"notes": ["No reliable coefficients were found. A vibration at Γ is imaginary, at 69i cm⁻¹, so in r²SCAN the crystal would distort, unless zero-point motion or heat holds it. The response to a strain is given only at a minimum. That vibration's kinetic energy is 62% O and 38% Ca. Moving the atoms along the vibration at 69i cm⁻¹ would lower the space group to Cm.", "The remaining notes are on the crystal's structure and ground state.", "Learned potentials relaxed some other structures of this formula and put them higher, and DFT didn't calculate them, so one may still be lower."]}, "run_times": {"this_property": ["r²SCAN DFPT Γ-point phonons, permittivity and Born charges with their ground state (10 atoms, 4×4×4 k-mesh, further k-points of its own for the field's response): 1.7 min on 4 vCPUs (Intel Xeon Platinum 8175M)."]}}